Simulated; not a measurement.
{"formula": "La2Au3Zn4Sn", "space_group": "P-4m2", "property": "Mössbauer parameters", "of": {"nucleus": "119Sn"}, "method": {"name": "r²SCAN", "program": "dft", "known_error": "In our tests its isomer shifts missed 27 measured ones by 0.12 mm/s on average, and its splittings were typically a quarter off, and too large for tin(II)."}, "notes": ["The parameters are for atoms at rest. Velocities are for the γ ray of 23.87 keV. The splitting has the sign of eQVzz, for the excited level's tabulated quadrupole moment Q of −132 mb (Stone, IAEA, INDC(NDS)-0833, 2021).", "The isomer shift is against CaSnO₃ or SnO₂, from the density at the nucleus by a straight line that is fitted to the measured shifts of 27 sites. How well it ranks similar crystals hasn't been tested.", "Spin–orbit coupling is left out, which can move the gradients at and beside Au and Sn. In our tests it moved some heavy elements' by next to nothing, and Bi's in Bi₂Se₃ by over half."], "structure": {"cell": {"a": 4.397, "c": 10.928}, "sites": [["La", "2g", 0, 0.5, 0.2572], ["Au", "1a", 0, 0, 0], ["Au", "2g", 0, 0.5, 0.628], ["Zn", "1c", 0.5, 0.5, 0.5], ["Zn", "1d", 0, 0, 0.5], ["Zn", "2g", 0, 0.5, 0.8586], ["Sn", "1b", 0.5, 0.5, 0]], "relaxed_in": "r²SCAN", "starting_structure": "a calculated one from the Alexandria database"}, "values": {"sites": {"Sn": {"isomer_shift_mm_per_s": 1.89, "quadrupole_splitting_mm_per_s": 1.32, "Vzz_1e21_V_per_m2": -15.9, "asymmetry": 0, "Vzz_axis": "along c"}}}, "ground_state": {"method": "r²SCAN", "program": "dft", "energy_above_hull_meV_per_atom": 38, "magnetic_order": "none"}, "notes_on_the_results": {"notes": ["By Löwdin's projections, Sn's valence shell holds 1.60 s and 3.51 p electrons, of which the p orbital along the axis of Vzz holds 1.24 electrons, and the two across it 1.13 each on average. These counts move charge from anions to cations, so they compare only between sites with like neighbours, and to about 0.03 electron. In our tests an imbalance of under 0.2 electron followed the gradient poorly. In a few test crystals an s electron was worth about +3.6 mm/s of shift, and a p electron −0.4."]}, "run_times": {"this_property": ["r²SCAN single point with electric field gradients (10 atoms, 1,960 k-points): 30 s on 16 vCPUs (AMD EPYC).", "r²SCAN single point with electric field gradients (10 atoms, 864 k-points): 63 s on 4 vCPUs (AMD EPYC).", "r²SCAN single point (10 atoms, 384 k-points): 45 s on 4 vCPUs (AMD EPYC).", "Together these used 15 vCPU-minutes."]}}